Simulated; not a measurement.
{"formula": "Sc3Zr5", "space_group": "Pmm2", "property": "electric field gradients and quadrupole couplings", "method": {"name": "r²SCAN", "program": "dft", "known_error": "These runs use the DFT code's usual PAW data, as the ground state did."}, "notes": ["The gradients are for atoms at rest. Vzz is the tensor's principal value of largest size. A coupling is the size of eQVzz/h, for the isotope's tabulated quadrupole moment Q (Stone, IAEA, INDC(NDS)-0833, 2021). A site's number counts its element's sites in the structure's order.", "The gradients are those of the magnetic state, whose order, uneven filling of the orbitals or slight distortion can give a site a gradient or an asymmetry that the structure's symmetry forbids. Where it makes a site's atoms differ, the largest is given. An NQR line leaves out the hyperfine field of that order, which would split it.", "The remaining notes are on the crystal's structure and ground state.", "r²SCAN can give a metal moments that are too large, or that the real one lacks, and can choose the wrong order."], "caution": "Some of these results are doubtful; see the notes after them.", "structure": {"cell": {"a": 3.248, "b": 5.171, "c": 11.376}, "sites": [["Sc", "1a", 0, 0, 0], ["Sc", "1b", 0, 0.5, 0.1668], ["Sc", "1c", 0.5, 0, 0.2608], ["Zr", "1a", 0, 0, 0.5047], ["Zr", "1b", 0, 0.5, 0.6681], ["Zr", "1c", 0.5, 0, 0.7517], ["Zr", "1d", 0.5, 0.5, 0.4236], ["Zr", "1d", 0.5, 0.5, 0.914]], "relaxed_in": "r²SCAN", "starting_structure": "a calculated one from the Alexandria database"}, "values": {"sites": {"Sc1": {"Vzz_1e21_V_per_m2": -1.1, "asymmetry": 0.21, "Vzz_axis": "along a (towards a neighbouring Sc)", "isotope": "45Sc", "quadrupole_coupling_size_MHz": 5.87, "highest_NQR_line_MHz": 1.25}, "Sc2": {"Vzz_1e21_V_per_m2": 2.86, "asymmetry": 0.6, "Vzz_axis": "along b", "isotope": "45Sc", "quadrupole_coupling_size_MHz": 15.2, "highest_NQR_line_MHz": 3.14}, "Sc3": {"Vzz_1e21_V_per_m2": -1.88, "asymmetry": 0.05, "Vzz_axis": "along c", "isotope": "45Sc", "quadrupole_coupling_size_MHz": 9.98, "highest_NQR_line_MHz": 2.14}, "Zr1": {"Vzz_1e21_V_per_m2": 4.24, "asymmetry": 0.34, "isotope": "91Zr", "quadrupole_coupling_size_MHz": 18.0, "highest_NQR_line_MHz": 5.3}, "Zr2": {"Vzz_1e21_V_per_m2": 5.17, "asymmetry": 0.03, "isotope": "91Zr", "quadrupole_coupling_size_MHz": 22.0, "highest_NQR_line_MHz": 6.6}, "Zr3": {"Vzz_1e21_V_per_m2": 3.78, "asymmetry": 0.77, "isotope": "91Zr", "quadrupole_coupling_size_MHz": 16.1, "highest_NQR_line_MHz": 4.41}, "Zr4": {"Vzz_1e21_V_per_m2": -4.21, "asymmetry": 0.84, "isotope": "91Zr", "quadrupole_coupling_size_MHz": 17.9, "highest_NQR_line_MHz": 4.86}, "Zr5": {"Vzz_1e21_V_per_m2": 5.11, "asymmetry": 0.31, "isotope": "91Zr", "quadrupole_coupling_size_MHz": 21.8, "highest_NQR_line_MHz": 6.41}}}, "ground_state": {"method": "r²SCAN", "program": "dft", "energy_above_hull_meV_per_atom": 21, "magnetic_order": "antiferromagnetic"}, "notes_on_the_results": {"notes": ["At Zr1, Zr2, Zr3, Zr4 and Zr5, a coarser mesh of k-points may change the gradient by up to a quarter, or by 0.04 × 10²¹ V/m² where it is small.", "Where the asymmetry is near 1, Vzz's sign and axis say little."]}, "run_times": {"this_property": ["r²SCAN single point with electric field gradients (16 atoms, 520 k-points, spin-polarised): 5.2 min on 16 vCPUs (Intel Xeon).", "r²SCAN single point with electric field gradients on a coarser k-mesh as a check (16 atoms, 264 k-points, spin-polarised): 2.1 min on 16 vCPUs (Intel Xeon).", "Together these used 1.9 vCPU-hours."]}}